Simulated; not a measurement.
{"formula": "Sr3RhAg", "space_group": "P2_1/c", "property": "Bader charges", "method": {"name": "r²SCAN, with Bader's analysis of the density", "program": "our DFT code", "known_error": "In our tests on over 100 crystals, our DFT code's and VASP's mean charges of an element differed by 0.01 e in the median, and by about 0.3 e at most, in perchlorates, where our DFT code's match a calculation with all the electrons."}, "notes": ["Sites are numbered by element in the order of the structure's list, and are given only where an element's atoms differ by 0.05 e or more.", "A Bader charge is not an oxidation state: in a salt it's usually smaller, and in an alloy it also counts how the atoms share the space.", "Our own script averages the atoms' charges, and gives any maximum of the density on a bond between two like atoms of a non-metal or metalloid to those atoms.", "Electrons between the atoms, as in an electride, count as an atom's unless the density has a maximum there."], "values": {"mean_charges_e": {"Sr": 1.17, "Rh": -2.02, "Ag": -1.49}, "charges_of_unlike_sites_e": {"Sr1": 1.17, "Sr2": 1.2, "Sr3": 1.14}, "mean_basin_volumes_Å3": {"Sr": 25.3, "Rh": 43.5, "Ag": 46.9}}, "structure": {"cell": {"a": 9.774, "b": 7.886, "c": 9.091, "beta": 108.38}, "sites": [["Sr", "4e", 0.0435, 0.0251, 0.2147], ["Sr", "4e", 0.27, 0.655, 0.1086], ["Sr", "4e", 0.3343, 0.1875, 0.9961], ["Rh", "4e", 0.0605, 0.1525, 0.5315], ["Ag", "4e", 0.4154, 0.5312, 0.8399]], "relaxed_in": "r²SCAN", "starting_structure": "a calculated one from the Alexandria database"}, "ground_state": {"method": "r²SCAN", "program": "our DFT code", "energy_above_hull_meV_per_atom": 33, "magnetic_order": "none"}, "run_times": {"this_property": ["Our DFT code, r²SCAN single point with Bader charges (20 atoms, 150 k-points): 39 s on 16 vCPUs (Intel Xeon)."]}}